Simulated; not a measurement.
{"formula": "Mg2GaSbO6", "space_group": "R3", "property": "effective masses", "method": {"name": "r²SCAN without spin–orbit coupling or phonons, as the bare bands' conductivity masses, averaged over each edge's carriers at 300 K", "program": "The DFT code and BoltzTraP2 26.3.1", "known_error": "We have no test on bands as narrow as its holes', whose masses depend strongly on the functional, and whose real carriers often hop as small polarons, while in our tests the electrons' masses of 12 semiconductors were 8% off HSE06's."}, "notes": ["A carrier's mass is the harmonic mean over directions.", "The distance to the next band is the least at one k-point, among the states within 0.1 eV of the edge.", "Coordinates of k are in the reciprocal axes of the conventional cell.", "The remaining notes are on the crystal's structure and ground state.", "The gap in r²SCAN is typically 20 to 30% too narrow, by our tests."], "values": {"electron_mass_mₑ": 0.37, "electron_masses_by_direction_mₑ": {"in the ab plane": 0.38, "along c": 0.34}, "electron_density_of_states_mass_mₑ": 0.36, "effective_density_of_conduction_states_at_300_K_per_cm3": 5.4e+18, "conduction_bottom_at": "Γ", "distance_to_the_next_conduction_band_eV": 4.39, "hole_mass_mₑ": 3.5, "hole_masses_by_direction_mₑ": {"in the ab plane": 3.8, "along c": 3.0}, "hole_density_of_states_mass_mₑ": 9.4, "effective_density_of_valence_states_at_300_K_per_cm3": 7.3e+20, "valence_top_at": "near k = (0.15, 0.15, 0)", "distance_to_the_next_valence_band_eV": 0.03}, "structure": {"cell": {"a": 5.124, "c": 13.675}, "sites": [["Mg", "3a", 0, 0, 0], ["Mg", "3a", 0, 0, 0.497], ["Ga", "3a", 0, 0, 0.2114], ["Sb", "3a", 0, 0, 0.7055], ["O", "9b", 0.0425, 0.6858, 0.2749], ["O", "9b", 0.0426, 0.3545, 0.7745]], "relaxed_in": "r²SCAN", "starting_structure": "a calculated one, made by putting other elements into a structure from the Materials Project or the Crystallography Open Database and relaxing it with the learned potential PET-OMat"}, "ground_state": {"method": "r²SCAN", "program": "dft", "energy_above_hull_meV_per_atom": 28, "magnetic_order": "none"}, "run_times": {"this_property": ["r²SCAN single point with band energies, 2 runs (10 atoms, 98 k-points): 7 s (bands at 1 k-point) and 12 s (bands at 90 k-points) on 4 vCPUs (AMD EPYC).", "r²SCAN single point with band energies, 4 runs (10 atoms, 98 k-points): from 9 s (bands at 291 k-points) to 13 s (bands at 320 k-points) on 16 vCPUs (AMD EPYC), summing to 42 s.", "BoltzTraP2, band interpolation and Boltzmann transport (10 atoms, 6 bands, 604 irreducible k-points): 14 s on 4 vCPUs (Intel Xeon).", "Together these used 13 vCPU-minutes."]}}